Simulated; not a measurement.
{"formula": "Cs3TlIn2I6", "space_group": "C2/m", "property": "Bader charges", "method": {"name": "r²SCAN+rVV10, with Bader's analysis of the density", "program": "our DFT code", "known_error": "In our tests on over 100 crystals, our DFT code's and VASP's mean charges of an element differed by 0.01 e in the median, and by about 0.3 e at most, in perchlorates, where our DFT code's match a calculation with all the electrons."}, "notes": ["A Bader charge is not an oxidation state: in a salt it's usually smaller, and in an alloy it also counts how the atoms share the space.", "Our own script averages the atoms' charges, and gives any maximum of the density on a bond between two like atoms of a non-metal or metalloid to those atoms.", "The values leave out spin–orbit coupling.", "The remaining notes are on the crystal's structure and ground state.", "Without spin–orbit coupling, the gap in r²SCAN+rVV10 of a halide of Tl or Pb is typically about 10% too narrow.", "With spin–orbit coupling a gap in r²SCAN+rVV10 is usually too narrow, so it needn't be nearer the real one than the gap without."], "structure": {"cell": {"a": 8.907, "b": 15.429, "c": 8.983, "beta": 109.3}, "sites": [["Cs", "2a", 0, 0, 0], ["Cs", "4g", 0, 0.3336, 0], ["Tl", "2d", 0, 0.5, 0.5], ["In", "4h", 0, 0.1668, 0.5], ["I", "4i", 0.2395, 0, 0.7217], ["I", "8j", 0.2412, 0.3328, 0.722]], "relaxed_in": "r²SCAN+rVV10", "starting_structure": "a calculated one from the Alexandria database"}, "values": {"mean_charges_e": {"Cs": 0.8, "Tl": 0.61, "In": 0.64, "I": -0.72}, "mean_basin_volumes_Å3": {"Cs": 41.6, "Tl": 35.0, "In": 34.1, "I": 57.2}}, "ground_state": {"method": "r²SCAN+rVV10", "program": "our DFT code", "energy_above_hull_meV_per_atom": 63, "magnetic_order": "none"}, "run_times": {"this_property": ["Our DFT code, r²SCAN+rVV10 single point with Bader charges (12 atoms, 80 k-points): 26 s on 16 vCPUs (Intel Xeon)."]}}